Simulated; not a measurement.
{"formula": "Sn2TaNbTe4", "space_group": "P-6m2", "property": "relaxed structure and formation energy", "method": {"name": "r²SCAN+rVV10", "program": "dft"}, "notes": ["A learned potential took the relaxation's first steps, and DFT finished it. No distortion of lower symmetry was looked for, except any that an order of spins or orbitals brings, so the crystal may be unstable against one.", "The values with spin–orbit coupling rest on a further run, with no atom moved. All the others leave it out.", "The hull is built from a list of measured and predicted phases of these elements, in the same method. Most of those were relaxed by a learned potential and then loosely by DFT, which in a few left the potential's cell as it was.", "In our tests the cohesive energies of 22 transition metals missed by 0.4 eV per atom on average, and a compound carries its elements' errors in proportion.", "The states at the Fermi level are averaged over about 0.1 eV.", "A label such as Te1 counts that element's sites, in the structure's order.", "Our list of phases has no other structure of this formula, so none was compared."], "structure": {"cell": {"a": 3.616, "c": 19.793}, "sites": [["Sn", "2g", 0, 0, 0.2513], ["Ta", "1c", "1/3", "2/3", 0], ["Nb", "1f", "2/3", "1/3", 0.5], ["Te", "2g", 0, 0, 0.0918], ["Te", "2g", 0, 0, 0.408]], "relaxed_in": "r²SCAN+rVV10", "before_relaxation": {"source": "a calculated one from the Open Quantum Materials Database", "space_group": "P-6m2", "cell": {"a": 3.632, "c": 20.005}, "sites": [["Sn", "2g", 0, 0, 0.2507], ["Ta", "1c", "1/3", "2/3", 0], ["Nb", "1f", "2/3", "1/3", 0.5], ["Te", "2g", 0, 0, 0.092], ["Te", "2g", 0, 0, 0.4078]]}}, "values": {"formation_energy_eV_per_atom": -0.282, "energy_above_hull_meV_per_atom": 112, "cohesive_energy_eV_per_atom": 4.29, "band_gap_eV": 0.0, "states_at_fermi_level_per_eV_per_atom": 0.49, "unenhanced_sommerfeld_coefficient_mJ_per_K2_per_mol_of_atoms": 1.16, "density_g_per_cm3": 7.57, "volume_Å3_per_atom": 28.02, "magnetic_order": "none", "formation_energy_with_spin_orbit_eV_per_atom": -0.275, "band_gap_with_spin_orbit_eV": 0.0, "states_at_fermi_level_with_spin_orbit_per_eV_per_atom": 0.42, "dimensions_of_bonding": 3, "is_polar": false, "nearest_neighbours_Å": {"Nb–Te": 2.77, "Ta–Te": 2.77, "Sn–Te": 3.1}, "neighbours": {"Sn": "2 Te at 3.10 and 3.16 Å (180° apart) and 6 Sn at 3.62 Å", "Ta": "6 Te at 2.77 Å and 6 Ta at 3.62 Å [TaTe₆ trigonal prism]", "Nb": "6 Te at 2.77 Å [NbTe₆ trigonal prism]", "Te1": "3 Ta at 2.77 Å and 1 Sn at 3.16 Å", "Te2": "3 Nb at 2.77 Å and 1 Sn at 3.10 Å"}, "shortest_distances_of_other_pairs_Å": {"Nb–Nb": 3.62}, "lowest_mixture_of_other_formulas": [{"formula": "SnNb2Te4", "space_group": "P2_1/c", "share_of_atoms": 0.438, "formation_energy_eV_per_atom": -0.518, "structure_is_by_analogy": true}, {"formula": "SnTa2Te4", "space_group": "P2_1/c", "share_of_atoms": 0.438, "formation_energy_eV_per_atom": -0.383, "structure_is_by_analogy": true}, {"formula": "Sn", "share_of_atoms": 0.125}], "energy_above_that_mixture_meV_per_atom": 112}, "notes_on_the_results": {"notes": ["Through its 6 Te, Ta shares edges with 6 Ta. Through its 6 Te, Nb shares edges with 6 Nb. That count leaves out Sn.", "The formation energy is relative to grey Sn, bcc Ta, bcc Nb and trigonal Te.", "No lower state came from starting with parallel or opposed spins. The first, coarse run had moments, which died in the relaxation."], "on_the_method": {"known_error": "On compounds with a large volume per atom in our tests, it missed measured formation enthalpies by 0.06 eV per atom and volumes by 1.7% on average. Its competing phases and elements may have used any of our builds. Put on one zero, their energies agreed within 0.13 meV per atom in nine of ten, but about one magnetic run in fifty ended in another state."}}, "run_times": {"relaxation_and_ground_state": ["The learned potential PET-MAD, first guess at the structure, which DFT may not use (8 atoms): 14 s on 4 vCPUs (AMD EPYC).", "r²SCAN+rVV10 single point, 6 runs (8 atoms): from 10 s (98 k-points, spin-polarised) to 32 s (200 k-points, spin-polarised, light settings) on 4 vCPUs, summing to 2.2 min.", "r²SCAN+rVV10 single point, 3 runs (16 atoms, 100 k-points, spin-polarised, light settings): 25 to 31 s each on 16 vCPUs, summing to 82 s.", "r²SCAN+rVV10 relaxation, 2 runs (8 atoms, 200 k-points, spin-polarised, 5 steps): 26 to 46 s each on 16 vCPUs (Intel Xeon).", "r²SCAN+rVV10 single point with band energies (8 atoms, 242 k-points, bands at 111 k-points): 22 s on 16 vCPUs (Intel Xeon).", "r²SCAN+rVV10 single point with density of states (8 atoms, 128 k-points, 1,024-point k-mesh for the density of states): 33 s on 4 vCPUs (Intel Xeon).", "r²SCAN+rVV10+SOC single point with density of states (8 atoms, 128 k-points, 1,024-point k-mesh for the density of states): 41 s on 16 vCPUs (Intel Xeon).", "Together these used 70 vCPU-minutes."]}}